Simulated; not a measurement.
{"step": "Ti(C6H6)2* → Ti(cyclo[CCHCHCHCHCH])(C6H6)* + H*", "covered_by": "Si*, 16 in the cell, or 8.8 a nm²", "abbreviations": {"C6H6": "benzene, C6H6"}, "face": "C54-TiSi₂(111)", "about": "Part of a network of reactions for the thermal atomic layer deposition of TiSi2 on itself. The slab was cut from the crystal at rev-vdW-DF2's lattice (a = 4.805, b = 8.267, c = 8.541 Å), and is 6.9 Å thick, with its lowest 42% of atoms held and Si outermost. In rev-vdW-DF2 it had the lowest surface energy of 26 endings of 9 low-index faces that aren't polar, each in its smallest cell, at chemical potentials midway between those of the film's equilibria with its two neighbouring solids. In rev-vdW-DF2's tests of this slab with Cl, CO and an adatom, a finer k-mesh than the energies' moved an energy of adsorption by up to 0.01 eV (1.1%), a wider cell (where the site was the same) by 0.006 eV (0.5%), and more held layers by 0.04 eV (3.5%), where the percentages are of those energies' mean size. The film is taken to be this form of the crystal, though it may grow in another, or be amorphous.", "method": "Plane-wave PAW DFT in our DFT code. rev-vdW-DF2 made the structures and vibrations, from starts that learned potentials proposed, and r²SCAN+rVV10, optB88-vdW and RPBE are single points on those structures. optB88-vdW is close kin to rev-vdW-DF2, so their agreement shows little. RPBE has no dispersion, so it binds large fragments too weakly, to the slab and to each other. A star marks what is adsorbed. Energies are electronic, with no zero-point energy unless they say so. PET-MAD ran with D3 dispersion. The slab is Ti32Si64, with its lowest 40 atoms held, in a cell of 1.82 nm² by 27.5 Å, with a dipole correction. Its k-mesh is 2×2 shifted for structures and 2×2 shifted for energies, which are extrapolated from a Gaussian smearing of 0.2 eV. Each energy had a search for lower electronic states. rev-vdW-DF2's also tested for a magnet, and the other methods have spin only where it found one. In a bond or a structure the slab's atoms are marked (s) and the layer's (l), and z is from the slab's highest atom under the layer alone. Atoms count as bonded within 1.22 times the sum of their covalent radii plus 0.1 Å, and hollows of different stacking aren't told apart. Wavenumbers are with the slab held still, so by the reduced mass the stretch of a bond to one of its atoms is too low, by up to about half where that atom is much the lighter. The layer is held still too, so the stretch of a heavy atom's bond to one of its light atoms can be several times too low. The layer serves as the surface. Its atoms stay near their places in the lowest arrangement found in which all touch the slab, and none of the slab's moves by over about 1.8 Å. Each energy is taken against that layer alone. Whatever the equation names is added to the whole layer. Whether such a layer would form, or last at a process's temperature, isn't tested here. Each reactant and product is at its lowest found, in a cell of its own with the whole layer.", "the_layer_alone_in_rev-vdW-DF2": {"copies_by_their_bonds": {"Si to 2 Si and 1 Ti": 7, "Si to 4 Si and 2 Ti": 5, "Si to 2 Si and 2 Ti": 2, "Si to 3 Si and 2 Ti": 1, "Si to 1 Si and 1 Ti": 1}, "contacts_of_bonding_length_between_copies": {"Si–Si": 14}, "it_rebuilds_the_face": "It moves atoms of the slab by up to about 1.2 Å."}, "search": "The learned potential PET-MAD began 18 scans and 40 guesses with the bonds half made, and refined the lowest. DFT tried 3 of its lowest paths, and a lower one may exist. Moves between sites are taken to be faster than the step.", "known_errors": ["Against 15 barriers of small molecules on Ru, Rh, Ir and NiAl, derived from measurements (three are those of functionals that match molecular beams, one of them RPBE), the mean absolute error was 0.41 eV (46% of the mean size) in rev-vdW-DF2, 0.50 (55%) in r²SCAN+rVV10, 0.35 (39%) in optB88-vdW and 0.16 (18%) in RPBE. On average rev-vdW-DF2 put the 7 from the gas 0.56 eV (77%) too low, the 5 splittings on the surface 0.29 eV (31%) too low and the 3 recombinations 0.28 eV (22%) too high. In rev-vdW-DF2, 29 differences between them of over 0.2 eV (0.87 on average) were 58% off, and 86% had the right sign. So rev-vdW-DF2 missed our pass mark (0.2 eV and 25%, with differences under 50% off and 85% right in sign). RPBE met it. Trends between faces are barely tested. No measured case had a halogen, a precursor or a large ligand, or was on Mo or a silicide.", "In all 26 whole reactions that were checked against tabulated enthalpies (of metal halides, carbonyls and RuO₄), all four methods put the way from the gaseous precursor to the film too far uphill, by a mean 1.6 to 1.9 eV a molecule (47% to 57% of the mean size). Their spread doesn't show this error, and how it's shared among the steps is unknown.", "That check is of clean faces. Among spectators only two values were checked, water's binding among O on Ru and CO's barrier to burning among O on Rh (with 0.44 of a layer, against the measured 0.5), and the mean absolute error was 0.18 eV (20% of the mean size) in rev-vdW-DF2, 0.33 (37%) in r²SCAN+rVV10, 0.18 (21%) in optB88-vdW and 0.27 (30%) in RPBE. These are too few for a pass.", "A lower arrangement may exist. A fragment that is no step's reactant has seldom had such a start.", "Of 161 random states and tops on covered faces, a search twice as long from another seed found one lower by over 0.1 eV for 29 (18%), by 1.12 eV at most, and only a higher one for 25. It found one for 1 of the 2 that had none.", "In 14 random cases with no spin in the narrower cells, VASP's r²SCAN+rVV10 gave the saddles' heights over their two ends within 0.008 eV of this program's on average (1.0% of their mean size), and 0.04 eV at worst."], "outcome": "The top is a saddle that was converged on DFT's forces, with a negative curvature along its mode. DFT relaxations from its two sides gave the structures before and after it. Those could stop at 0.05 eV/Å, so either may be a shelf and no true minimum.", "top_above_the_reactants_eV": {"covered": {"rev-vdW-DF2": 1.19, "r²SCAN+rVV10": 1.27, "optB88-vdW": 1.26, "RPBE": 1.29, "range": "0.10 eV, 8% of their mean size (0.08 eV without RPBE)"}, "clean": {"rev-vdW-DF2": 0.58, "r²SCAN+rVV10": 0.61, "optB88-vdW": 0.7, "RPBE": 0.75}}, "top_above_the_free_molecule_eV": {"covered": {"r²SCAN+rVV10": -0.98, "optB88-vdW": -0.81, "RPBE": 0.76, "signs": "differ, but only by RPBE's"}, "clean": {"rev-vdW-DF2": -0.48, "r²SCAN+rVV10": -0.55, "optB88-vdW": -0.46, "RPBE": 0.99}}, "rise_of_the_top_from_the_clean_face_eV": {"r²SCAN+rVV10": -0.43, "RPBE": -0.23, "signs": "agree"}, "rates": {"about": "By transition-state theory, at kT/h over the highest in free energy of the top and the two sides, with no tunnelling, diffusion or count of equivalent paths. Where two fragments meet, a constant is per site, and is to be multiplied by both coverages. The adsorbate's atoms vibrate harmonically on a rigid slab, with imaginary modes and those under 50 cm⁻¹ raised to that, which understates the entropy of what is loosely bound. They leave out the layer's own vibrations and the entropy of its arrangements. The products apart have no energy here, so no rise to them is counted.", "°C": [200, 300, 400], "forward": {"rev-vdW-DF2_zero_point_change_to_the_top_eV": -0.2, "rev-vdW-DF2_prefactor_over_the_top_at_300_°C_per_s": "2.7e+12", "log10_rate_constant_per_s": {"rev-vdW-DF2": [1.9, 3.8, 5.1], "r²SCAN+rVV10": [1.0, 3.1, 4.5], "optB88-vdW": [1.1, 3.2, 4.6], "RPBE": [0.8, 2.9, 4.4], "range": [1.1, 0.9, 0.7], "range_without_RPBE": [0.9, 0.7, 0.6]}}, "from_the_gas": {"about": "Of an ideal gas that is trapped at every collision, and then either leaves or takes this step, on 15 sites a nm².", "collisions_per_site_and_s_at_10_Pa": [5700.0, 5100.0, 4700.0], "log10_chance_per_collision": {"rev-vdW-DF2": [0.0, 0.0, 0.0], "r²SCAN+rVV10": [0.0, 0.0, 0.0], "optB88-vdW": [0.0, 0.0, 0.0], "RPBE": [-13.3, -11.8, -10.8], "range": [13.3, 11.8, 10.8], "range_without_RPBE": [0.0, 0.0, 0.0]}}}, "in_rev-vdW-DF2": {"apart": {"Ti(C6H6)2*": "Ti to 2 Si"}, "along_the_path": {"before": {"eV_against_the_top_on_the_structures_mesh": -1.18, "parting_C10–H11_Å": 1.09, "bonded": "Ti to 2 Si"}, "top": {"eV_against_the_top_on_the_structures_mesh": 0.0, "parting_C10–H11_Å": 1.53, "bonded": "Ti to 2 Si; C to 1 Si; H to 1 Si"}, "after": {"eV_against_the_top_on_the_structures_mesh": -0.55, "parting_C10–H11_Å": 2.94, "bonded": "Ti to 1 Si; C to 1 Si; H to 1 Si"}}, "at_the_top": {"bonds_to_the_slab_Å": {"Ti1–Si(l)": [2.67, 2.81], "C10–Si(l)": [2.04], "H11–Si(l)": [1.69]}, "own_bonds_Å": {"Ti1–C2": 2.4, "Ti1–C4": 2.34, "C2–C4": 1.41, "Ti1–C6": 2.31, "C4–C6": 1.42, "Ti1–C8": 2.3, "C6–C8": 1.41, "Ti1–C10": 2.28, "C8–C10": 1.44, "Ti1–C12": 2.32, "C2–C12": 1.4, "C10–C12": 1.46, "Ti1–C14": 2.4, "Ti1–C16": 2.42, "C14–C16": 1.41, "Ti1–C18": 2.35, "C16–C18": 1.41, "Ti1–C20": 2.35, "C18–C20": 1.43, "Ti1–C22": 2.36, "C20–C22": 1.41, "Ti1–C24": 2.36, "C14–C24": 1.42, "C22–C24": 1.41}, "bader_charge_e": -0.17, "bader_charges_e": {"Ti1": 1.36, "C2": -0.09, "C4": -0.12, "C6": -0.12, "C8": -0.14, "C10": -0.6, "C12": -0.14, "C14": -0.12, "C16": -0.09, "C18": -0.12, "C20": -0.11, "C22": -0.1, "C24": -0.12}, "work_function_eV": {"the_layer_alone": 4.85, "with_it": 3.59}, "wavenumbers_cm-1": "952i 46 64 73 74 108 153 171 190 210 240 284 296 345 354 389 398 419 443 498 583 588 598 602 627 634 734 758 794 813 842 849 862 881 897 902 921 924 940 962 964 986 987 994 1005 1016 1045 1119 1126 1131 1136 1145 1237 1315 1325 1367 1389 1403 1425 1436 1449 1467 1486 1497 3036 3047 3070 3082 3092 3093 3103 3104 3115 3120 3126", "structure_Å": "Ti1 0.00 0.00 3.74; C2 0.90 -1.90 4.89; H3 1.76 -1.93 5.55; C4 -0.37 -1.58 5.43; H5 -0.48 -1.40 6.50; C6 -1.51 -1.54 4.58; H7 -2.51 -1.37 4.99; C8 -1.34 -1.80 3.21; H9 -2.23 -1.86 2.58; C10 -0.05 -1.97 2.60; H11 -0.53 -2.91 1.49; C12 1.09 -2.04 3.50; H13 2.09 -2.19 3.10; C14 0.62 2.24 3.15; H15 0.60 2.67 2.15; C16 -0.52 2.35 3.97; H17 -1.41 2.87 3.59; C18 -0.55 1.73 5.23; H19 -1.43 1.80 5.87; C20 0.64 1.11 5.71; H21 0.66 0.68 6.71; C22 1.79 1.02 4.89; H23 2.68 0.52 5.27; C24 1.77 1.54 3.59; H25 2.66 1.49 2.95; Si(l) 0.63 -0.63 1.22; Si(l) -1.64 0.57 1.52; Si(l) -1.63 -3.33 0.28"}}, "run_times": ["a search for a fragment's layers with the learned potential PET-MAD (136 atoms): 6,369 s on 16 vCPUs (AMD EPYC).", "anneals by molecular dynamics, and relaxations with a learned potential, and not DFT (112 atoms): 98 s on one shared H100.", "relaxations with a learned potential, and not DFT (112 atoms): 3 s on one shared H100.", "rev-vdW-DF2 relaxation of a slab in our DFT code, 4 runs (112 atoms): 106 to 187 s each on 16 vCPUs (AMD EPYC).", "rev-vdW-DF2 single point on a slab in our DFT code, with a search for lower electronic states, 4 runs (112 to 137 atoms): 40 to 353 s each on 16 vCPUs (AMD EPYC, Intel Xeon).", "a search for a fragment's poses with the learned potential PET-MAD (137 atoms): 2,306 s on 16 vCPUs (Intel Xeon).", "a search for a step's saddles with the learned potential PET-MAD (137 atoms): 2,805 s on 16 vCPUs (Intel Xeon).", "rev-vdW-DF2 search for a saddle and its ends in our DFT code, with the learned potential PET-MAD choosing the steps (137 atoms): 1,870 s on 16 vCPUs (Intel Xeon).", "r²SCAN+rVV10 single point on a slab in our DFT code, with a search for lower electronic states, 2 runs (112 to 137 atoms): 147 to 175 s each on 16 vCPUs (AMD EPYC).", "optB88-vdW single point on a slab in our DFT code, with a search for lower electronic states, 2 runs (112 to 137 atoms): 41 to 55 s each on 16 vCPUs (AMD EPYC).", "RPBE single point on a slab in our DFT code, with a search for lower electronic states, 2 runs (112 to 137 atoms): 42 to 51 s each on 16 vCPUs (AMD EPYC, Intel Xeon).", "rev-vdW-DF2 force constants of an adsorbate by finite differences in our DFT code, 5 runs (137 atoms): 669 to 2,105 s each on 16 vCPUs (AMD EPYC, Intel Xeon)."]}